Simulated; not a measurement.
{"formula": "CoRhF6", "space_group": "C2", "property": "refractive index and optical absorption", "method": {"name": "r²SCAN+U by independent particles, moved to HSE06's gap, without excitons, local fields, phonons or spin–orbit coupling", "program": "dft", "known_error": "We have no test on magnets, and in our tests on 54 other crystals with direct gaps over 1.2 eV, it missed the refractive index measured below the gap by 3% on average."}, "notes": ["HSE06 can hold up moments and open a false gap in a compound that is really a metal, as many with one d electron or a mixed valence are.", "The onsets share the error of HSE06's gap. In our tests on 44 magnetic insulators of 3d metals, HSE06 missed the measured gap, mostly an edge of absorption, by 0.7 eV on average, and was usually too wide.", "Coordinates of k are in the reciprocal axes of the conventional cell.", "The remaining notes are on the crystal's structure and ground state.", "The crystal's structure is within 0.1 Å of space group P312.", "r²SCAN+U can choose the wrong magnetic order, or give one to a crystal that really has none.", "With a U, an order of the d orbitals can distort a crystal far more than it really does."], "caution": "Some of these results are doubtful; see the notes after them.", "values": {"refractive_index_at_long_wavelengths": 2.33, "electronic_permittivity": 5.48, "refractive_index_at_589_nm": 0.89, "refractive_index_at_589_nm_by_polarisation": {"at 24° from c": 0.77, "along b": 0.45, "at 24° from a": 1.46}, "birefringence_at_long_wavelengths": 0.484, "birefringence_at_589_nm": 1.009, "abbe_number": null, "onset_of_direct_absorption_at_1_per_μm_eV": 1.13, "onset_above_band_gap_eV": 0.16, "onset_of_direct_absorption_at_10_per_μm_eV": 1.25, "direct_absorption_at_589_nm_per_μm": 20, "efficiency_of_an_ideal_solar_cell_0.5_μm_thick_by_direct_absorption_percent": 21.4}, "structure": {"cell": {"a": 4.835, "b": 8.394, "c": 4.635, "beta": 90.15}, "sites": [["Co", "2a", 0, 0, 0], ["Rh", "2b", 0, 0.6669, 0.5], ["F", "4c", 0.1551, 0.829, 0.2585], ["F", "4c", 0.1587, 0.508, 0.2545], ["F", "4c", 0.1741, 0.167, 0.2508]], "relaxed_in": "r²SCAN+U (U = 2.3 eV on Co)", "starting_structure": "a calculated one from the Alexandria database"}, "ground_state": {"method": "r²SCAN+U", "program": "dft", "energy_above_hull_meV_per_atom": 10, "magnetic_order": "ferromagnetic"}, "notes_on_the_results": {"notes": ["Those differ slightly, which adds to the error of any difference between the runs, and can by itself fail a check.", "Every transition is moved up by 0.91 eV, which makes the least direct gap 1.13 eV, as in HSE06. The band gap in HSE06 is 0.97 eV, and without phonons nothing is absorbed between the two.", "The transition across r²SCAN+U's least direct gap, at a point near k = (0.08, 1, 0.05), is forbidden or nearly so: its Kane energy 2|p|²/m is under 0.01 eV. No transition at that point up to 3.0 eV higher has a mean Kane energy of 1 eV.", "The polarisations' onsets lie close together: their spread, from where one reaches 1 per μm to where all do, is 0.06 eV.", "Up to 8 eV, the mean ε₂, smoothed by 0.1 eV, has peaks of 9.6 at 1.4 eV, 2.7 at 4.1 eV, 2.4 at 5.2 eV and 2.3 at 6.4 eV.", "Light of 589 nm lies above the direct gap, so the index there is the real part of a complex one, which we haven't tested and which can change fast with the wavelength. The mean index doesn't rise from 656 nm to 486, where it is 1.65 and 1.53, so it has no Abbe number.", "The mean indices, the absorption, its onsets and the efficiency are from n and k averaged over the three principal polarisations, whose permittivities are the eigenvalues of the complex tensor. The electronic permittivity is the mean of those eigenvalues in the static limit, and so needn't be the mean index squared. At 589 nm the three polarisations have indices of 0.45, 0.78 and 1.45, and coefficients 4πk/λ of 21, 37 and 2.3 per μm. Where the polarisations differ much, a real film or powder can be far from their mean, depending on its grains' size and orientation. Strong transitions at lower photon energies push at least one polarisation's ε₁ near or below zero there. Local fields and those transitions' lifetimes would move and weaken that resonance, so the values at this wavelength are only rough.", "Sunlight (AM1.5G) offers 49.9 mA/cm² above the band gap of 0.97 eV, of which a film 500 nm thick on a mirror, with no reflection at its front, absorbs 34.5 by direct transitions. With only the radiative loss of a perfect absorber with that gap, a film's efficiency would be 21.4%. That is as uncertain as the absorption near the edge.", "The shift exceeds the gap that it corrects, so the strength of the absorption near the edge is uncertain. Where that absorption is strong, the index is uncertain too, even at long wavelengths. In a magnet one shift for all transitions is crude, and those within an ion's own shell, which colour many such crystals, are missing.", "The remaining notes are on the crystal's structure and ground state.", "The crystal's relaxation began in space group P312 with 8 atoms in the primitive cell, and didn't keep that symmetry.", "Another structure of this formula, one built by analogy with a form of NiRhF₆, in space group P-1, lies 8 meV per atom below the crystal.", "The crystal has moments on Rh, which has no U, and in our tests on such compounds so narrow a gap in r²SCAN+U was typically a seventh of HSE06's.", "The ground state leaves out spin–orbit coupling, which is strong on Rh, and can change or remove the moments, and with them the order and any gap."]}, "run_times": {"this_property": ["HSE06 single point with band energies, 2 runs (8 atoms, 81 k-points, bands at 10 k-points, spin-polarised): 55 to 61 s each on 16 vCPUs (AMD EPYC).", "PBEsol+U single point, 4 runs (8 atoms, 36 k-points, spin-polarised): 7 to 9 s each on 4 vCPUs (AMD EPYC), summing to 33 s.", "PBEsol+U search for the lowest filling of the orbitals (8 atoms, 36 k-points, spin-polarised, light settings): 68 s on 4 vCPUs (AMD EPYC).", "PBEsol+U single point (8 atoms, 36 k-points, spin-polarised): 11 s on 4 vCPUs (AMD EPYC).", "r²SCAN+U single point with independent-particle optics (8 atoms, 448 k-points, 224-point k-mesh for the optics, 73 bands, k·p interpolation between the k-points, spin-polarised): 45 s on 16 vCPUs (AMD EPYC).", "r²SCAN+U single point with independent-particle optics (8 atoms, 448 k-points, 1 k-point for the optics, 20 empty bands, spin-polarised): 57 s on 16 vCPUs (AMD EPYC).", "Together these used 66 vCPU-minutes."]}}